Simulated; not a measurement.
{"material": "amorphous Al₀.₈Mg₀.₂O₁.₄ on monolayer MoSe₂", "family": "amorphous insulators on monolayer channels", "design": {"channel": "MoSe2", "host": "Al", "guest": "Mg", "share": 0.2, "nitrogen": 0}, "what": "one periodic stack of amorphous Al₀.₈Mg₀.₂O₁.₄ and monolayer MoSe₂, with two interfaces", "formula": "Al48Mg12Mo12H8O88Se24", "method": "A stack is periodic, with one perfect trigonal prismatic sheet of 12 formula units between the two faces of a film of the insulator. The film was melted and quenched alone by the learned potential PET-MAD, with every mass set to 25 u, and four hydrogens on each face, which extra anions balance (two H₂O in an oxide). Restraints kept it within 21 Å, the anions apart, and each hydrogen on an anion near its face. That potential, with D3's dispersion, laid the sheet on the film and set the stack's height. Then r²SCAN+rVV10 relaxed its atoms for up to about eight steps at Γ, and r²SCAN at one other k-point lined up the sheet and the film's middle by the potentials at their atoms. The insulator's edges are medians over 6 cells of the glass alone, which PET-MAD quenched and r²SCAN relaxed. They are from PBE0 with 1/ε∞ of exact exchange, in one snapshot of PET-MAD's zero-point and 300 K vibrations. The sheet is cut from the 2H crystal, as r²SCAN+rVV10 relaxes that. Its edges are the free sheet's in HSE06, each moved as spin–orbit coupling moves r²SCAN's. The code is our DFT code, but for the crystal, the spin–orbit shifts and the glass's ε∞, which are VASP's.", "check_against_measurements": {"summary": "This method failed its check, against 20 barriers for holes by photoemission on MoS₂ and WS₂ of one or more layers. A change of insulator was 1.31 eV off (root mean square), where 0.5 was allowed and predicting no change gives 1.28. The values were 1.0 eV off, and the worst, one each of TiO₂ and ZnO, 2.5 eV. Three changes of channel on silica were 0.95 eV off, against 0.57. Six conduction edges by internal photoemission were from 0.4 eV too low to 1.4 eV too high. These figures are from before hydrogen was tethered to the anions in the melt. The channel's gap, which the barrier for electrons subtracts, is unchecked, as are the density, the permittivity and the bonds.", "properties": {}}, "caveats": ["The barriers rest on the dipoles of the film's faces, which the potential and the assumed amount of hydrogen set, and the standard errors leave that out. The potential feels no long-range field, and nothing keeps a film unpolarised. So a stack's barriers are for the film's middle, between faces whose own can differ by 2 eV. An insulator that is grown on a sheet may meet it quite differently, and its screening of the sheet's gap isn't included.", "A stack has a gap if r²SCAN gives it over 0.3 eV at its one k-point. The others are averaged in, and the mean is unsound if they are the majority.", "By our own rule, a cell is partly crystallised if its cations' strongest Bragg peak is over half a perfect crystal's. Glassy ones have 0.15 to 0.4 of it, and some lie between.", "The hybrid's gaps of these glasses can miss those of real films by about 2 eV either way. Silica's is 9.9 eV against a measured 8.9 (Afanas'ev and Stesmans, 2000).", "The quick quench leaves defects in some films, such as molecules of water, or silicon with under four anions."], "this_stack": {"electron_barrier_ev": 1.56, "hole_barrier_ev": 3.624, "r2scan_gap_at_one_k_point_ev": 1.974}, "mean_of_all_stacks": {"electron_barrier_ev": 2.07, "hole_barrier_ev": 3.113, "percent_with_a_gap": 100.0}, "partly_crystallised": false, "strongest_bragg_peak_of_the_cations": 0.263, "closest_pair_across_without_hydrogen": {"atoms": "Se–O", "angstrom": 2.97}, "hydrogens_on_no_anion": 0, "oxygens_with_two_or_more_hydrogens": 0, "quench_ps": 15.0, "structure_from_learned_potential": {"lattice_angstrom": [[11.46, 0.0, 0.0], [-5.73, 9.924, 0.0], [0.0, 0.0, 24.175]], "sites_fractional": [["Mo", 0.1553, 0.6498, 0.0696], ["Se", 0.8227, 0.3139, 0.0029], ["Se", 0.8211, 0.3166, 0.1398], ["Mo", 0.3223, 0.9857, 0.0695], ["Se", 0.9887, 0.6507, 0.0023], ["Se", 0.9882, 0.6489, 0.1378], ["Mo", 0.1569, 0.1502, 0.0709], ["Se", 0.8228, 0.8177, 0.0021], ["Se", 0.8225, 0.8149, 0.1395], ["Mo", 0.3232, 0.4823, 0.0707], ["Se", 0.9878, 0.149, 0.0039], ["Se", 0.989, 0.1484, 0.1402], ["Mo", 0.4882, 0.8164, 0.0706], ["Se", 0.1541, 0.4793, 0.0032], ["Se", 0.1569, 0.4851, 0.1393], ["Mo", 0.4905, 0.3175, 0.0702], ["Se", 0.1553, 0.9846, 0.0015], ["Se", 0.1558, 0.9835, 0.1391], ["Mo", 0.6568, 0.6489, 0.0701], ["Se", 0.3231, 0.3161, 0.002], ["Se", 0.3239, 0.3168, 0.1393], ["Mo", 0.8212, 0.9818, 0.0716], ["Se", 0.4893, 0.6497, 0.0023], ["Se", 0.4904, 0.6499, 0.1383], ["Mo", 0.655, 0.149, 0.0712], ["Se", 0.3227, 0.8176, 0.0013], ["Se", 0.3197, 0.8191, 0.1368], ["Mo", 0.8214, 0.482, 0.0699], ["Se", 0.4911, 0.1512, 0.0014], ["Se", 0.4883, 0.1503, 0.1385], ["Mo", 0.9895, 0.8174, 0.0707], ["Se", 0.6566, 0.4831, 0.001], ["Se", 0.6569, 0.4838, 0.1388], ["Mo", 0.9882, 0.3154, 0.0722], ["Se", 0.6552, 0.9824, 0.0029], ["Se", 0.6535, 0.9815, 0.1399], ["O", 0.0869, 0.9304, 0.452], ["O", 0.3641, 0.6934, 0.4938], ["O", 0.0759, 0.5812, 0.325], ["Al", 0.7654, 0.7274, 0.5113], ["Al", 0.063, 0.0351, 0.5078], ["O", 0.2606, 0.8724, 0.5114], ["O", 0.3443, 0.7508, 0.7511], ["O", 0.0668, 0.0546, 0.5808], ["Al", 0.4474, 0.3349, 0.6529], ["O", 0.1683, 0.755, 0.8335], ["O", 0.9238, 0.7447, 0.8754], ["Al", 0.7907, 0.7286, 0.3868], ["Al", 0.9907, 0.8379, 0.7066], ["Al", 0.1422, 0.1552, 0.7466], ["O", 0.8755, 0.2775, 0.7888], ["O", 0.333, 0.0126, 0.7714], ["O", 0.9127, 0.7158, 0.3474], ["Al", 0.6942, 0.8345, 0.6747], ["O", 0.2293, 0.3341, 0.8653], ["Al", 0.6959, 0.4482, 0.4369], ["Al", 0.1002, 0.7907, 0.4778], ["O", 0.5602, 0.8327, 0.4174], ["O", 0.0734, 0.662, 0.4289], ["Al", 0.3388, 0.0501, 0.528], ["Al", 0.4364, 0.8084, 0.3074], ["O", 0.3967, 0.5244, 0.5711], ["Al", 0.6738, 0.9529, 0.8322], ["O", 0.1085, 0.0235, 0.6952], ["O", 0.3033, 0.0238, 0.6032], ["O", 0.6363, 0.0285, 0.7732], ["Al", 0.1835, 0.8608, 0.7803], ["Mg", 0.0312, 0.2393, 0.3644], ["Al", 0.3378, 0.7897, 0.5453], ["Al", 0.9127, 0.6471, 0.6], ["O", 0.2977, 0.7166, 0.6101], ["O", 0.7509, 0.8474, 0.827], ["O", 0.0353, 0.4891, 0.7089], ["Al", 0.3907, 0.6313, 0.6226], ["Al", 0.4318, 0.1859, 0.7626], ["O", 0.8328, 0.1224, 0.3843], ["O", 0.8793, 0.4669, 0.5897], ["Al", 0.1769, 0.3559, 0.6599], ["Al", 0.0955, 0.3351, 0.4785], ["O", 0.8721, 0.8938, 0.2778], ["O", 0.9934, 0.6928, 0.5305], ["O", 0.1369, 0.967, 0.3289], ["O", 0.3191, 0.2553, 0.7701], ["Al", 0.7179, 0.5975, 0.7075], ["O", 0.5252, 0.3339, 0.4217], ["O", 0.0954, 0.398, 0.412], ["O", 0.1002, 0.7496, 0.7204], ["O", 0.6095, 0.1365, 0.3856], ["O", 0.3569, 0.7243, 0.2449], ["O", 0.288, 0.6078, 0.887], ["O", 0.2805, 0.5267, 0.6729], ["Al", 0.0381, 0.3762, 0.7571], ["Al", 0.167, 0.0428, 0.3948], ["O", 0.0198, 0.4051, 0.5193], ["Al", 0.5046, 0.8887, 0.7368], ["O", 0.9545, 0.3251, 0.3097], ["O", 0.028, 0.0935, 0.8016], ["O", 0.8145, 0.4512, 0.3859], ["Mg", 0.3108, 0.3055, 0.5572], ["O", 0.4432, 0.5737, 0.8086], ["O", 0.4095, 0.1508, 0.2784], ["Al", 0.9628, 0.6028, 0.3699], ["O", 0.7563, 0.6296, 0.4472], ["O", 0.2658, 0.3836, 0.4924], ["O", 0.7606, 0.2308, 0.6837], ["O", 0.0182, 0.525, 0.8917], ["O", 0.1045, 0.2818, 0.7244], ["O", 0.3365, 0.0707, 0.3917], ["O", 0.616, 0.9171, 0.3197], ["Al", 0.6189, 0.6938, 0.7919], ["Mg", 0.3463, 0.3374, 0.4252], ["O", 0.4956, 0.8222, 0.8427], ["O", 0.6458, 0.6945, 0.3456], ["O", 0.8516, 0.5839, 0.6792], ["O", 0.2576, 0.1373, 0.5081], ["Al", 0.6937, 0.0983, 0.6386], ["O", 0.5019, 0.3544, 0.5825], ["O", 0.4499, 0.1999, 0.6871], ["O", 0.5126, 0.9127, 0.5468], ["O", 0.6147, 0.27, 0.7745], ["O", 0.449, 0.5386, 0.4298], ["O", 0.522, 0.3798, 0.8444], ["Al", 0.5056, 0.6725, 0.3852], ["O", 0.0605, 0.7829, 0.2453], ["Al", 0.6842, 0.4119, 0.8243], ["O", 0.9954, 0.2831, 0.8846], ["O", 0.6838, 0.5869, 0.7777], ["Mg", 0.8008, 0.2757, 0.3649], ["O", 0.7931, 0.1715, 0.5705], ["O", 0.599, 0.7981, 0.7378], ["Al", 0.4042, 0.5609, 0.4988], ["Al", 0.8302, 0.2481, 0.8628], ["Al", 0.1352, 0.4488, 0.8754], ["O", 0.5681, 0.4963, 0.6734], ["Al", 0.9405, 0.91, 0.8377], ["Al", 0.0678, 0.1756, 0.8682], ["O", 0.7363, 0.0802, 0.8782], ["O", 0.172, 0.1961, 0.3905], ["O", 0.4968, 0.1157, 0.4928], ["Al", 0.3322, 0.6499, 0.8117], ["Al", 0.0016, 0.6479, 0.8501], ["Mg", 0.924, 0.098, 0.5928], ["O", 0.0193, 0.8636, 0.782], ["Al", 0.9581, 0.5775, 0.7299], ["O", 0.5654, 0.724, 0.6314], ["O", 0.5825, 0.1517, 0.5947], ["O", 0.0201, 0.8146, 0.6317], ["O", 0.8853, 0.5456, 0.7963], ["O", 0.2786, 0.2878, 0.6402], ["O", 0.329, 0.874, 0.3129], ["O", 0.77, 0.995, 0.6455], ["Al", 0.1365, 0.9901, 0.6255], ["O", 0.3679, 0.6643, 0.351], ["Mg", 0.9351, 0.51, 0.5024], ["Al", 0.6533, 0.0094, 0.3939], ["O", 0.7398, 0.3897, 0.4942], ["O", 0.8349, 0.898, 0.3898], ["Mg", 0.6736, 0.3605, 0.5699], ["Al", 0.9346, 0.3463, 0.5833], ["O", 0.601, 0.7116, 0.5102], ["Al", 0.5595, 0.8377, 0.4909], ["O", 0.7625, 0.3545, 0.8736], ["Al", 0.7195, 0.2025, 0.7521], ["O", 0.5166, 0.9793, 0.6736], ["Al", 0.3826, 0.3919, 0.8253], ["Al", 0.9923, 0.8452, 0.2904], ["Al", 0.6258, 0.0899, 0.5295], ["Al", 0.4959, 0.1669, 0.4223], ["O", 0.0145, 0.1576, 0.4888], ["O", 0.8776, 0.9004, 0.5073], ["O", 0.7605, 0.6343, 0.5712], ["O", 0.0039, 0.0156, 0.8971], ["Mg", 0.1971, 0.588, 0.3931], ["Mg", 0.8538, 0.021, 0.4512], ["Mg", 0.2127, 0.6557, 0.69], ["Mg", 0.5797, 0.5713, 0.5967], ["Al", 0.7499, 0.8762, 0.323], ["O", 0.6857, 0.0223, 0.475], ["Al", 0.4508, 0.0768, 0.6444], ["O", 0.1629, 0.4936, 0.8032], ["O", 0.0374, 0.2943, 0.6157], ["O", 0.8082, 0.7808, 0.6961], ["Mg", 0.1834, 0.7283, 0.264], ["Al", 0.3128, 0.0153, 0.3196], ["H", 0.4291, 0.1425, 0.2404], ["H", 0.0332, 0.4828, 0.3129], ["H", 0.9331, 0.2952, 0.272], ["H", 0.3746, 0.6615, 0.2255], ["H", 0.4547, 0.8592, 0.8668], ["H", 0.9185, 0.7558, 0.9148], ["H", 0.3591, 0.6225, 0.9122], ["H", 0.9204, 0.4579, 0.8967]]}, "structure_after_r2scan": {"lattice_angstrom": [[11.46, 0.0, 0.0], [-5.73, 9.924, 0.0], [0.0, 0.0, 24.175]], "sites_fractional": [["Mo", 0.1025, 0.609, 0.0714], ["Se", 0.771, 0.2743, 0.0033], ["Se", 0.7699, 0.2751, 0.1408], ["Mo", 0.2685, 0.9435, 0.0715], ["Se", 0.9359, 0.6093, 0.0036], ["Se", 0.9357, 0.6086, 0.1405], ["Mo", 0.1028, 0.1088, 0.0714], ["Se", 0.7714, 0.777, 0.0029], ["Se", 0.7711, 0.7758, 0.1409], ["Mo", 0.2708, 0.4411, 0.072], ["Se", 0.9353, 0.1086, 0.0034], ["Se", 0.9366, 0.1081, 0.1411], ["Mo", 0.4362, 0.7763, 0.0719], ["Se", 0.105, 0.4418, 0.0041], ["Se", 0.1045, 0.4432, 0.1408], ["Mo", 0.4377, 0.2767, 0.0712], ["Se", 0.1035, 0.9433, 0.0024], ["Se", 0.1032, 0.9441, 0.1408], ["Mo", 0.6064, 0.6088, 0.0716], ["Se", 0.2699, 0.275, 0.0026], ["Se", 0.2704, 0.2745, 0.1405], ["Mo", 0.7694, 0.942, 0.0721], ["Se", 0.4389, 0.6092, 0.0041], ["Se", 0.4387, 0.6084, 0.1394], ["Mo", 0.6039, 0.1081, 0.0717], ["Se", 0.2692, 0.7766, 0.0026], ["Se", 0.2671, 0.777, 0.139], ["Mo", 0.7696, 0.4412, 0.0716], ["Se", 0.4374, 0.1093, 0.0026], ["Se", 0.437, 0.1096, 0.1397], ["Mo", 0.9378, 0.7772, 0.0721], ["Se", 0.6048, 0.4423, 0.0021], ["Se", 0.6042, 0.4418, 0.1405], ["Mo", 0.937, 0.275, 0.0725], ["Se", 0.6027, 0.9413, 0.0028], ["Se", 0.6028, 0.9418, 0.1409], ["O", 0.0993, 0.9403, 0.4513], ["O", 0.378, 0.7051, 0.4934], ["O", 0.0921, 0.5918, 0.324], ["Al", 0.7792, 0.7377, 0.5106], ["Al", 0.0758, 0.045, 0.5076], ["O", 0.2745, 0.8841, 0.5107], ["O", 0.3534, 0.757, 0.7517], ["O", 0.0775, 0.0633, 0.5807], ["Al", 0.4601, 0.3445, 0.6513], ["O", 0.1747, 0.7608, 0.8331], ["O", 0.9319, 0.7508, 0.8751], ["Al", 0.8067, 0.7403, 0.3859], ["Al", 0.0004, 0.846, 0.7058], ["Al", 0.1537, 0.1637, 0.7468], ["O", 0.8842, 0.2815, 0.7899], ["O", 0.3409, 0.0174, 0.7691], ["O", 0.9276, 0.7259, 0.3466], ["Al", 0.7043, 0.8453, 0.6742], ["O", 0.2406, 0.3417, 0.865], ["Al", 0.7101, 0.459, 0.4363], ["Al", 0.1144, 0.8017, 0.4769], ["O", 0.5766, 0.844, 0.4177], ["O", 0.0889, 0.6737, 0.4278], ["Al", 0.3521, 0.0614, 0.5277], ["Al", 0.4537, 0.8235, 0.307], ["O", 0.407, 0.5338, 0.5704], ["Al", 0.6811, 0.959, 0.834], ["O", 0.1201, 0.0328, 0.6953], ["O", 0.3151, 0.034, 0.6027], ["O", 0.643, 0.0349, 0.7751], ["Al", 0.1908, 0.8669, 0.7801], ["Mg", 0.0451, 0.2495, 0.3629], ["Al", 0.3506, 0.8007, 0.545], ["Al", 0.9268, 0.6585, 0.5993], ["O", 0.3083, 0.7251, 0.6094], ["O", 0.7595, 0.8556, 0.8271], ["O", 0.0429, 0.4949, 0.7095], ["Al", 0.4014, 0.6403, 0.6225], ["Al", 0.4406, 0.191, 0.7611], ["O", 0.8475, 0.1342, 0.3847], ["O", 0.8948, 0.4787, 0.5893], ["Al", 0.1888, 0.3644, 0.6599], ["Al", 0.1089, 0.3454, 0.4772], ["O", 0.8862, 0.902, 0.2764], ["O", 0.0074, 0.7038, 0.5295], ["O", 0.1502, 0.9764, 0.3281], ["O", 0.3311, 0.2629, 0.7709], ["Al", 0.7285, 0.6091, 0.7057], ["O", 0.5394, 0.3447, 0.4211], ["O", 0.1095, 0.4086, 0.4107], ["O", 0.1084, 0.7553, 0.7206], ["O", 0.623, 0.1468, 0.3856], ["O", 0.3794, 0.7412, 0.2442], ["O", 0.295, 0.6128, 0.8876], ["O", 0.2911, 0.5353, 0.6727], ["Al", 0.0461, 0.3815, 0.7574], ["Al", 0.1787, 0.0525, 0.394], ["O", 0.0337, 0.4158, 0.5182], ["Al", 0.513, 0.8965, 0.7373], ["O", 0.9675, 0.3351, 0.3085], ["O", 0.039, 0.1017, 0.8014], ["O", 0.8305, 0.4626, 0.3859], ["Mg", 0.3218, 0.3149, 0.5563], ["O", 0.4524, 0.5817, 0.8083], ["O", 0.4247, 0.1677, 0.2817], ["Al", 0.9788, 0.6137, 0.3687], ["O", 0.7704, 0.6408, 0.4465], ["O", 0.279, 0.3939, 0.4912], ["O", 0.7692, 0.2385, 0.6852], ["O", 0.028, 0.5316, 0.8919], ["O", 0.1155, 0.2899, 0.7242], ["O", 0.3486, 0.0801, 0.3919], ["O", 0.6331, 0.9302, 0.32], ["Al", 0.6279, 0.703, 0.7913], ["Mg", 0.3598, 0.3494, 0.4231], ["O", 0.503, 0.8272, 0.8441], ["O", 0.6614, 0.7066, 0.3452], ["O", 0.8627, 0.5942, 0.6787], ["O", 0.2689, 0.1465, 0.508], ["Al", 0.7052, 0.1098, 0.6386], ["O", 0.5133, 0.3632, 0.5807], ["O", 0.4627, 0.2103, 0.6863], ["O", 0.5256, 0.9232, 0.5467], ["O", 0.6215, 0.2739, 0.7761], ["O", 0.4617, 0.55, 0.4289], ["O", 0.5375, 0.3962, 0.8463], ["Al", 0.5213, 0.6849, 0.3846], ["O", 0.0737, 0.7887, 0.2444], ["Al", 0.6935, 0.4143, 0.8264], ["O", 0.0057, 0.2876, 0.8853], ["O", 0.6941, 0.6006, 0.7751], ["Mg", 0.8149, 0.2864, 0.3643], ["O", 0.8061, 0.1843, 0.5701], ["O", 0.6091, 0.8081, 0.7373], ["Al", 0.4164, 0.5714, 0.4981], ["Al", 0.84, 0.2519, 0.8644], ["Al", 0.1437, 0.4543, 0.8755], ["O", 0.5803, 0.506, 0.6711], ["Al", 0.9493, 0.9167, 0.8374], ["Al", 0.0801, 0.1826, 0.8682], ["O", 0.7441, 0.0848, 0.8807], ["O", 0.1858, 0.2067, 0.3892], ["O", 0.5099, 0.1269, 0.4925], ["Al", 0.3405, 0.6558, 0.8123], ["Al", 0.0087, 0.653, 0.8504], ["Mg", 0.9348, 0.1075, 0.5921], ["O", 0.0273, 0.8709, 0.7812], ["Al", 0.9652, 0.5835, 0.7302], ["O", 0.5761, 0.7336, 0.6309], ["O", 0.5938, 0.1599, 0.5949], ["O", 0.0341, 0.8246, 0.6313], ["O", 0.8911, 0.5496, 0.7967], ["O", 0.2908, 0.2972, 0.6397], ["O", 0.3441, 0.8866, 0.312], ["O", 0.7801, 0.0057, 0.6447], ["Al", 0.1487, 0.0006, 0.6255], ["O", 0.3848, 0.6792, 0.3506], ["Mg", 0.9492, 0.5209, 0.5016], ["Al", 0.6681, 0.0205, 0.3939], ["O", 0.7537, 0.4009, 0.4938], ["O", 0.8522, 0.9101, 0.3886], ["Mg", 0.6873, 0.3724, 0.5696], ["Al", 0.949, 0.3574, 0.5823], ["O", 0.614, 0.7204, 0.5102], ["Al", 0.5735, 0.8481, 0.4912], ["O", 0.7723, 0.3581, 0.8749], ["Al", 0.7278, 0.2081, 0.7535], ["O", 0.5259, 0.9877, 0.6743], ["Al", 0.3951, 0.4012, 0.8259], ["Al", 0.0063, 0.8535, 0.2892], ["Al", 0.6386, 0.1006, 0.5291], ["Al", 0.5089, 0.1772, 0.4218], ["O", 0.0283, 0.1683, 0.4883], ["O", 0.8904, 0.9107, 0.5068], ["O", 0.7738, 0.6443, 0.5705], ["O", 0.0161, 0.0222, 0.8968], ["Mg", 0.2126, 0.5991, 0.3917], ["Mg", 0.8679, 0.0312, 0.4506], ["Mg", 0.2211, 0.662, 0.6904], ["Mg", 0.5918, 0.5833, 0.5949], ["Al", 0.7658, 0.8876, 0.3219], ["O", 0.6998, 0.0334, 0.4753], ["Al", 0.4614, 0.0849, 0.6444], ["O", 0.1706, 0.499, 0.8035], ["O", 0.0502, 0.3043, 0.6152], ["O", 0.82, 0.7923, 0.6935], ["Mg", 0.2019, 0.7397, 0.2617], ["Al", 0.326, 0.0265, 0.3196], ["H", 0.4415, 0.1676, 0.2429], ["H", 0.0487, 0.4937, 0.3117], ["H", 0.9455, 0.3066, 0.2706], ["H", 0.3962, 0.6757, 0.2265], ["H", 0.4617, 0.8633, 0.8685], ["H", 0.9279, 0.7632, 0.9144], ["H", 0.3664, 0.6259, 0.9125], ["H", 0.9312, 0.4643, 0.898]]}, "definitions": "The barrier for holes is the channel's valence edge less the insulator's, and that for electrons is the insulator's conduction edge less the channel's. By our own rule, the glass's valence edge passes over one filled level for every 20 anions, which in oxides usually puts it 0.2 to 0.7 eV under the highest, and with nitrogen can put it further. Its conduction edge passes over up to as many empty levels that are spread over fewer than ten atoms.", "run_times": ["r²SCAN and HSE06 on the channel in our DFT code, 2 runs (3 to 12 atoms): 10 to 58 s each on 16 vCPUs (AMD EPYC).", "melt, quench and vibrations of the glass with PET-MAD, 6 runs (120 atoms): 1,024 to 1,135 s each on 4 vCPUs (Intel Xeon).", "r²SCAN relaxation of the glass in our DFT code, 6 runs (120 atoms): 125 to 513 s each on 16 vCPUs (AMD EPYC, Intel Xeon).", "levels of the glass in our DFT code, once with HSE06 and twice with dielectric-dependent PBE0, 6 runs (120 atoms): 179 to 343 s each on 16 vCPUs (AMD EPYC, Intel Xeon).", "melt and quench of the film with PET-MAD, 16 runs (156 atoms): 2,537 to 3,203 s each on 4 vCPUs (AMD EPYC).", "relaxation of the sheet on the film with PET-MAD and D3, 16 runs (192 atoms): 415 to 857 s each on 4 vCPUs (AMD EPYC).", "r²SCAN+rVV10 relaxation of the stack in our DFT code, 16 runs (192 atoms): 64 to 201 s each on 16 vCPUs (AMD EPYC, Intel Xeon)."]}